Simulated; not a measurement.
{"formula": "K4Sr2SiP4", "space_group": "Cc", "property": "refractive index and optical absorption", "method": {"name": "r²SCAN+rVV10 by independent particles, moved to HSE06's gap, without excitons, local fields, phonons or spin–orbit coupling", "program": "dft", "known_error": "In our tests on 54 crystals with direct gaps over 1.2 eV, it missed the refractive index measured below the gap by 3% on average, while Abbe numbers were about a quarter too high, and absorption near the edge was often only half the measured."}, "notes": ["The onsets share the error of HSE06's gap. In our tests on 150 semiconductors to which it gave 1 to 4 eV, HSE06 missed the measured gap by 0.3 eV on average, and was up to about 1 eV too narrow in ionic ones."], "caution": "The crystal's structure or ground state is in some doubt; see the notes after the results.", "values": {"refractive_index_at_long_wavelengths": 2.46, "electronic_permittivity": 6.03, "refractive_index_at_589_nm": 2.8, "refractive_index_at_589_nm_by_polarisation": {"at 29° from c": 2.76, "at 32° from a": 2.79, "along b": 2.84}, "birefringence_at_long_wavelengths": 0.039, "birefringence_at_589_nm": 0.088, "abbe_number": null, "onset_of_direct_absorption_at_1_per_μm_eV": 1.72, "onset_above_band_gap_eV": 0.22, "onset_of_direct_absorption_at_10_per_μm_eV": 2.89, "direct_absorption_at_589_nm_per_μm": 5.9, "efficiency_of_an_ideal_solar_cell_0.5_μm_thick_by_direct_absorption_percent": 25.5}, "structure": {"cell": {"a": 9.936, "b": 16.961, "c": 7.436, "beta": 93.21}, "sites": [["K", "4a", 0, 0.0703, 0], ["K", "4a", 0.0806, 0.2369, 0.7204], ["K", "4a", 0.0968, 0.4283, 0.5601], ["K", "4a", 0.3001, 0.3553, 0.0248], ["Sr", "4a", 0.0064, 0.2632, 0.2217], ["Sr", "4a", 0.2929, 0.0245, 0.7185], ["Si", "4a", 0.2971, 0.1648, 0.332], ["P", "4a", 0.1047, 0.0994, 0.4122], ["P", "4a", 0.2918, 0.2923, 0.43], ["P", "4a", 0.3005, 0.1589, 0.0204], ["P", "4a", 0.4832, 0.0984, 0.4566]], "relaxed_in": "r²SCAN+rVV10", "starting_structure": "a guess, made by putting other elements into another crystal's structure, and relaxing or resizing it with learned potentials"}, "ground_state": {"method": "r²SCAN+rVV10", "program": "dft", "energy_above_hull_meV_per_atom": 0, "magnetic_order": "none"}, "notes_on_the_results": {"notes": ["Every transition is moved up by 0.52 eV, which makes the least direct gap 1.50 eV, as in HSE06. That is also its band gap.", "The transition across r²SCAN+rVV10's least direct gap, at Γ, is weak: its Kane energy 2|p|²/m is 0.03 eV, as a mean over polarisations. The first transition at that point whose mean Kane energy is 1 eV or more lies 0.30 eV higher.", "Some polarisation reaches 1 per μm at 1.61 eV, and at 1.79 eV all of them do, a spread of 0.18 eV. The first polarisation lies nearly perpendicular to the ab plane and the last at 4° from a, 89° apart.", "Up to 8 eV, the mean ε₂, smoothed by 0.1 eV, has peaks of 7.4 at 3.8 eV and 7.6 at 5.7 eV.", "Light of 589 nm lies above the direct gap, so the index there is the real part of a complex one, which we haven't tested and which can change fast with the wavelength. The mean index doesn't rise from 656 nm to 486, where it is 2.81 and 2.74, so it has no Abbe number.", "Sunlight (AM1.5G) offers 29.0 mA/cm² above the band gap of 1.50 eV, of which a film 500 nm thick on a mirror, with no reflection at its front, absorbs 23.2. With only the radiative loss of a perfect absorber with that gap, a film's efficiency would be 25.5%.", "The remaining notes are on the crystal's structure and ground state.", "At its size, the gap in r²SCAN+rVV10 is typically 20 to 40% too narrow, by our tests, and can be under half the real one."]}, "run_times": {"this_property": ["HSE06 single point with band energies (22 atoms, 24 k-points, bands at 3 k-points): 44 s on 32 vCPUs (Intel Xeon).", "r²SCAN+rVV10 single point with independent-particle optics (22 atoms, 64 k-points, 211 bands, k·p interpolation between the k-points): 87 s on 16 vCPUs (Intel Xeon).", "r²SCAN+rVV10 single point with independent-particle optics (22 atoms, 64 k-points, 1 k-point for the optics, 55 empty bands): 69 s on 16 vCPUs (Intel Xeon).", "Together these used 65 vCPU-minutes."]}}